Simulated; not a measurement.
{"formula": "Nb12NiGa3", "space_group": "Pmmm", "property": "electric field gradients and quadrupole couplings", "method": {"name": "r²SCAN", "program": "our DFT code", "known_error": "In our tests on 74 crystals, none a known magnet or with a U, 83 quadrupole couplings lay typically 10% from the measured ones, but small ones can be far off, and in four salts with nearly degenerate d orbitals Fe's Mössbauer splittings were mostly 1.6 to 3 times too large."}, "notes": ["The gradients are for atoms at rest. Vzz is the tensor's principal value of largest size. A coupling is the size of eQVzz/h, for the isotope's tabulated quadrupole moment Q (Stone, IAEA, INDC(NDS)-0833, 2021). A site's number counts its element's sites in the structure's order.", "The gradient at Ni is less sure than the known error says. In our repeats of gradients over 0.3 × 10²¹ V/m² that passed our other checks, our DFT code's and VASP's sizes differed by over a quarter at 17 of 48 sites of Ni and 12 of 44 of Ir, against 4% of all others.", "The gradients are those of the magnetic state, whose order, uneven filling of the orbitals or slight distortion can give a site a gradient or an asymmetry that the structure's symmetry forbids. Where it makes a site's atoms differ, the largest is given. An NQR line leaves out the hyperfine field of that order, which would split it."], "caution": "Some of these results are doubtful; see the notes after them.", "values": {"sites": {"Nb1": {"Vzz_1e21_V_per_m2": 9.5, "asymmetry": 0.56, "isotope": "93Nb", "quadrupole_coupling_size_MHz": 73.5, "highest_NQR_line_MHz": 11.9}, "Nb2": {"Vzz_1e21_V_per_m2": 14.2, "asymmetry": 0.09, "isotope": "93Nb", "quadrupole_coupling_size_MHz": 110, "highest_NQR_line_MHz": 18.3}, "Nb3": {"Vzz_1e21_V_per_m2": 15.2, "asymmetry": 0.15, "isotope": "93Nb", "quadrupole_coupling_size_MHz": 117, "highest_NQR_line_MHz": 19.5}, "Nb4": {"Vzz_1e21_V_per_m2": 7.13, "asymmetry": 0.1, "isotope": "93Nb", "quadrupole_coupling_size_MHz": 55.2, "highest_NQR_line_MHz": 9.19}, "Nb5": {"Vzz_1e21_V_per_m2": 12.4, "asymmetry": 0.06, "isotope": "93Nb", "quadrupole_coupling_size_MHz": 95.7, "highest_NQR_line_MHz": 15.9}, "Ni": {"Vzz_1e21_V_per_m2": 0.01}, "Ga1": {"Vzz_1e21_V_per_m2": -0.45, "asymmetry": 0.5, "Vzz_axis": "along b", "isotope": "69Ga", "quadrupole_coupling_size_MHz": 1.87, "highest_NQR_line_MHz": 0.973}, "Ga2": {"Vzz_1e21_V_per_m2": 0.24, "asymmetry": 0.53, "Vzz_axis": "along c", "isotope": "69Ga", "quadrupole_coupling_size_MHz": 1.01, "highest_NQR_line_MHz": 0.529}}}, "structure": {"cell": {"a": 5.129, "b": 5.134, "c": 10.309}, "sites": [["Nb", "2m", 0, 0.2559, 0], ["Nb", "2n", 0, 0.2463, 0.5], ["Nb", "2s", 0.5, 0, 0.1187], ["Nb", "2s", 0.5, 0, 0.3711], ["Nb", "4x", 0.2529, 0.5, 0.2459], ["Ni", "1f", 0.5, 0.5, 0], ["Ga", "1h", 0.5, 0.5, 0.5], ["Ga", "2q", 0, 0, 0.2518]], "relaxed_in": "r²SCAN", "starting_structure": "a guess, made by putting other elements into a known structure and scaling its cell"}, "ground_state": {"method": "r²SCAN", "program": "our DFT code", "energy_above_hull_meV_per_atom": 48, "magnetic_order": "antiferromagnetic", "kind_of_order_is_decided_in_this_method": false}, "notes_on_the_results": {"notes": ["At Ga1, a coarser mesh of k-points changes the gradient by 7%.", "At Ga2, a coarser mesh of k-points changes the gradient by 6%.", "By Löwdin's projections, Ga1's p orbital along the axis of Vzz holds 0.85 electrons, and the two across it 0.84 each on average; Ga2's p orbital along the axis of Vzz holds 0.84 electrons, and the two across it 0.85 each on average. These counts move charge from anions to cations, so they compare only between sites with like neighbours, and to about 0.03 electron. In our tests an imbalance of under 0.2 electron followed the gradient poorly.", "At Nb1, Nb2, Nb3, Nb4, Nb5 and Ni, a coarser mesh of k-points may change the gradient by up to a quarter, or by 0.04 × 10²¹ V/m² where it is small.", "At Ni the asymmetry comes out as 0.93, and 61Ni's coupling and highest NQR line as 0.026 and 0.015 MHz. Only Vzz is given as a value, and it shows only that the gradient is near zero, since in a metal so small a one may be mostly the k-mesh's noise.", "Where the asymmetry is near 1, Vzz's sign and axis say little.", "The remaining notes are on the crystal's structure and ground state.", "The magnetic order is undecided, since the lowest states are too close to rank with confidence. DFT often gives a metal weak moments that the real one lacks, so this one's may not be real."]}, "run_times": {"this_property": ["Our DFT code, r²SCAN single point with electric field gradients, 2 runs (32 atoms, spin-polarised): 78 s (98 k-points) and 3.5 min (196 k-points) on 16 vCPUs.", "Our DFT code, r²SCAN single point (32 atoms, 160 k-points, spin-polarised): 4.0 min on 16 vCPUs (Intel Xeon).", "Together these used 2.4 vCPU-hours."]}}